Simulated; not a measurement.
{"formula": "YRu3Si2", "space_group": "P6/mmm", "property": "surface energy and work function", "of": {"face": "(0 0 0 1)", "termination": "half a plane of YSi2, with 3 Ru at 1.82 Å beneath it as cut"}, "method": {"name": "r²SCAN on a slab", "program": "dft", "known_error": "In our r²SCAN tests on four faces of Fe and Ni, work functions were 0.25 to 1.0 eV too low, and Fe's mean surface energy matched measurement; other magnets' are untested."}, "notes": ["The slab was started in the crystal's magnetic order, and no other was tried at the face.", "The surface stress is rough: in our test on one face of a metal, it went from 0.8 to 1.9 N/m with the mesh and the thickness.", "The moments are sizes, for each element's outermost atoms, however deep those lie. Each is within a sphere whose radius is about 0.4 of its atom's shortest bond, so a change in that bond at the face changes the value by that alone.", "The cut leaves half of one plane on each side, and a face that ends in a whole plane can have very different values.", "The cut breaks 22.7 Ru–Si (2.42 Å), 22.7 Y–Ru (3.30 Å), 7.6 Y–Si (3.19 Å) and 3.8 Y–Y (3.63 Å) bonds per nm², for the two new faces together.", "The slab is bare and stoichiometric. A learned potential (PET-OMat) chose its cut and starting positions, from which r²SCAN relaxed it, with its middle held. A reconstruction may have been missed, and no other thickness was tried."], "caution": "The crystal's structure or ground state is in some doubt; see the notes after the results.", "values": {"surface_energy_J_per_m2": 2.62, "work_function_eV": 4.13, "tensile_surface_stress_averaged_over_directions_N_per_m": 1.8, "outer_atoms_move_out_from_slab_middle_A": {"Y": -0.32, "Si": -0.08}, "moment_within_spheres_of_topmost_atoms_μB": {"Ru": {"least": 0.21, "greatest": 0.68}}, "their_moment_within_spheres_in_the_crystal_μB": {"Ru": 0.34}}, "structure": {"cell": {"a": 5.52, "c": 3.63}, "sites": [["Y", "1a", 0, 0, 0], ["Ru", "3g", 0.5, 0, 0.5], ["Si", "2c", "1/3", "2/3", 0]], "relaxed_in": "r²SCAN", "starting_structure": "a calculated one from the Materials Project", "slab": {"atoms": 36, "thickness_A": 10.9, "surface_cell": {"a": 5.52, "b": 9.56, "gamma": 90.0}}}, "ground_state": {"method": "r²SCAN", "program": "dft", "energy_above_hull_meV_per_atom": 113, "magnetic_order": "ferromagnetic", "kind_of_order_is_decided_in_this_method": false}, "notes_on_the_results": {"notes": ["Another cut of this face gives 2.61 J/m², as the mean of its two sides.", "The remaining notes are on the crystal's structure and ground state.", "The magnetic order is undecided, since the lowest states are too close to rank with confidence. DFT often gives a metal weak moments that the real one lacks, so this one's may not be real.", "The ground state leaves out spin–orbit coupling, which is strong on Ru, and can change or remove the moments, and with them the order and any gap."]}, "run_times": {"this_property": ["The learned potential PET-OMat, first guess at the structure, which DFT may not use (6 atoms): 7 s on 4 vCPUs (Intel Xeon).", "The learned potential PET-OMat, screening and relaxations of candidate slabs, 3 runs (at most 96 atoms): from 48 s (1 face) to 4.4 min (11 faces) on 16 vCPUs (AMD EPYC), summing to 6.2 min.", "r²SCAN relaxation in a fixed cell, 6 runs (spin-polarised, cell with vacuum): from 19 s (18 atoms, 49 k-points, 4 steps) to 5.1 min (60 atoms, 16 k-points, 9 steps) on 16 vCPUs (AMD EPYC), summing to 12 min.", "r²SCAN single point, 10 runs (spin-polarised): from 28 s (18 atoms, 100 k-points, cell with vacuum) to 3.0 min (60 atoms, 36 k-points, cell with vacuum) on 16 vCPUs, summing to 15 min.", "r²SCAN single point, 2 runs (6 atoms, spin-polarised): 26 s (1,800 k-points) and 84 s (2,100 k-points) on 4 vCPUs (AMD EPYC).", "Together these used 8.8 vCPU-hours.", "These runs were for 6 cuts of its faces together."]}}